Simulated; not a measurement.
{"series": "Ions by the loss of EtCp from M(EtCp)Me2, in the gas", "what_changes": "the central atom, M", "about": "These values are gathered from the members' own records, and the series may have further members that aren't given here. A pair of members is compared in the methods that have both. The methods disagree on it if two put it in opposite orders, each by more than any stated margin, and it's otherwise too close to tell if one is within that margin. Signs are counted likewise. A percentage is null where the mean size is within the margin. Agreement between methods doesn't show that they're right.", "quantities": [{"quantity": "the threshold at 0 K of dissociative attachment, with the electron on what is lost, in eV", "methods_and_checks": ["A threshold is the least energy that an electron has to bring for the parts at rest, with no barrier or resonance calculated, and a negative one means that the step gives out energy. Single points in PySCF, in a triple-zeta basis with diffuse functions (quadruple zeta for CCSD(T)), on ωB97X-D3(BJ) structures, with a shared spin–orbit shift and, unless the value is vertical, zero-point energy. A member may never have been made. Each ion has the lowest form that any start reached. Other isomers weren't searched for, and may lie lower. Thresholds of attachment aren't checked against measurements."], "members": [{"member": "e⁻ + Al(EtCp)Me2 → AlMe2 + EtCp⁻", "ωB97M-V": 1.82, "PBE0-D3(BJ)": 1.65, "r²SCAN-D4": 1.59, "B2GP-PLYP-D3(BJ)": 1.62, "CCSD(T)": 1.68}, {"member": "e⁻ + Ga(EtCp)Me2 → GaMe2 + EtCp⁻", "ωB97M-V": 1.22, "PBE0-D3(BJ)": 1.24, "r²SCAN-D4": 1.2, "B2GP-PLYP-D3(BJ)": 1.31}, {"member": "e⁻ + In(EtCp)Me2 → InMe2 + EtCp⁻", "ωB97M-V": 0.88, "PBE0-D3(BJ)": 0.86, "r²SCAN-D4": 0.79, "B2GP-PLYP-D3(BJ)": 0.94}], "agreement": {"margin": 0.05, "all methods": {"on_each_member's_sign": {"agree": 3, "disagree": 0}, "on_each_pair's_order": {"agree": 3, "disagree": 0}}, "PBE0-D3(BJ) against ωB97M-V": {"on_each_member's_sign": {"agree": 3, "disagree": 0}, "on_each_pair's_order": {"agree": 3, "disagree": 0}, "mean_difference": -0.0567, "mean_absolute_difference_as_percent_of_the_mean_size": 5.4, "mean_absolute_difference_in_changes_between_members_as_percent_of_their_mean_size": 20.2}, "r²SCAN-D4 against ωB97M-V": {"on_each_member's_sign": {"agree": 3, "disagree": 0}, "on_each_pair's_order": {"agree": 3, "disagree": 0}, "mean_difference": -0.113, "mean_absolute_difference_as_percent_of_the_mean_size": 8.7, "mean_absolute_difference_in_changes_between_members_as_percent_of_their_mean_size": 22.3}, "B2GP-PLYP-D3(BJ) against ωB97M-V": {"on_each_member's_sign": {"agree": 3, "disagree": 0}, "on_each_pair's_order": {"agree": 3, "disagree": 0}, "mean_difference": -0.0167, "mean_absolute_difference_as_percent_of_the_mean_size": 8.9, "mean_absolute_difference_in_changes_between_members_as_percent_of_their_mean_size": 30.9}}}, {"quantity": "the threshold at 0 K of dissociative ionisation, in eV", "methods_and_checks": ["A threshold is the least energy that an electron has to bring for the parts at rest, with no barrier or resonance calculated, and a negative one means that the step gives out energy. Single points in PySCF, in a triple-zeta basis with diffuse functions (quadruple zeta for CCSD(T)), on ωB97X-D3(BJ) structures, with a shared spin–orbit shift and, unless the value is vertical, zero-point energy. A member may never have been made. Each ion has the lowest form that any start reached. Other isomers weren't searched for, and may lie lower. The check that follows covers only the members that are marked as within it. On 16 measured thresholds of dissociative ionisation (of halomethanes, three hydrides and three carbonyls), ωB97M-V is off by a mean of 0.25 eV (2.1%), which passes the limit of 3% that was set beforehand, as do its trends."], "members": [{"member": "e⁻ + Al(EtCp)Me2 → AlMe2⁺ + EtCp + 2 e⁻", "ωB97M-V": 9.48, "PBE0-D3(BJ)": 9.46, "r²SCAN-D4": 9.43, "B2GP-PLYP-D3(BJ)": 9.45, "CCSD(T)": 9.58}, {"member": "e⁻ + Ga(EtCp)Me2 → GaMe2⁺ + EtCp + 2 e⁻", "ωB97M-V": 8.77, "PBE0-D3(BJ)": 8.76, "r²SCAN-D4": 8.77, "B2GP-PLYP-D3(BJ)": 8.91}, {"member": "e⁻ + In(EtCp)Me2 → InMe2⁺ + EtCp + 2 e⁻", "ωB97M-V": 8.36, "PBE0-D3(BJ)": 8.28, "r²SCAN-D4": 8.26, "B2GP-PLYP-D3(BJ)": 8.46}], "agreement": {"margin": 0.05, "all methods": {"on_each_member's_sign": {"agree": 3, "disagree": 0}, "on_each_pair's_order": {"agree": 3, "disagree": 0}}, "PBE0-D3(BJ) against ωB97M-V": {"on_each_member's_sign": {"agree": 3, "disagree": 0}, "on_each_pair's_order": {"agree": 3, "disagree": 0}, "mean_difference": -0.0367, "mean_absolute_difference_as_percent_of_the_mean_size": 0.4, "mean_absolute_difference_in_changes_between_members_as_percent_of_their_mean_size": 6.3}, "r²SCAN-D4 against ωB97M-V": {"on_each_member's_sign": {"agree": 3, "disagree": 0}, "on_each_pair's_order": {"agree": 3, "disagree": 0}, "mean_difference": -0.05, "mean_absolute_difference_as_percent_of_the_mean_size": 0.6, "mean_absolute_difference_in_changes_between_members_as_percent_of_their_mean_size": 8.9}, "B2GP-PLYP-D3(BJ) against ωB97M-V": {"on_each_member's_sign": {"agree": 3, "disagree": 0}, "on_each_pair's_order": {"agree": 3, "disagree": 0}, "mean_difference": 0.07, "mean_absolute_difference_as_percent_of_the_mean_size": 1.0, "mean_absolute_difference_in_changes_between_members_as_percent_of_their_mean_size": 15.2}}}, {"quantity": "the threshold at 0 K of dissociative attachment, with the electron on what remains, in eV", "methods_and_checks": ["A threshold is the least energy that an electron has to bring for the parts at rest, with no barrier or resonance calculated, and a negative one means that the step gives out energy. Single points in PySCF, in a triple-zeta basis with diffuse functions (quadruple zeta for CCSD(T)), on ωB97X-D3(BJ) structures, with a shared spin–orbit shift and, unless the value is vertical, zero-point energy. A member may never have been made. Each ion has the lowest form that any start reached. Other isomers weren't searched for, and may lie lower. Thresholds of attachment aren't checked against measurements."], "members": [{"member": "e⁻ + Al(EtCp)Me2 → AlMe2⁻ + EtCp", "ωB97M-V": 2.56, "PBE0-D3(BJ)": 2.49, "r²SCAN-D4": 2.45, "B2GP-PLYP-D3(BJ)": 2.55, "CCSD(T)": 2.42}, {"member": "e⁻ + Ga(EtCp)Me2 → GaMe2⁻ + EtCp", "ωB97M-V": 1.91, "PBE0-D3(BJ)": 1.97, "r²SCAN-D4": 1.88, "B2GP-PLYP-D3(BJ)": 2.11}, {"member": "e⁻ + In(EtCp)Me2 → InMe2⁻ + EtCp", "ωB97M-V": 1.31, "PBE0-D3(BJ)": 1.31, "r²SCAN-D4": 1.2, "B2GP-PLYP-D3(BJ)": 1.44}], "agreement": {"margin": 0.05, "all methods": {"on_each_member's_sign": {"agree": 3, "disagree": 0}, "on_each_pair's_order": {"agree": 3, "disagree": 0}}, "PBE0-D3(BJ) against ωB97M-V": {"on_each_member's_sign": {"agree": 3, "disagree": 0}, "on_each_pair's_order": {"agree": 3, "disagree": 0}, "mean_difference": -0.00333, "mean_absolute_difference_as_percent_of_the_mean_size": 2.2, "mean_absolute_difference_in_changes_between_members_as_percent_of_their_mean_size": 10.4}, "r²SCAN-D4 against ωB97M-V": {"on_each_member's_sign": {"agree": 3, "disagree": 0}, "on_each_pair's_order": {"agree": 3, "disagree": 0}, "mean_difference": -0.0833, "mean_absolute_difference_as_percent_of_the_mean_size": 4.3, "mean_absolute_difference_in_changes_between_members_as_percent_of_their_mean_size": 6.4}, "B2GP-PLYP-D3(BJ) against ωB97M-V": {"on_each_member's_sign": {"agree": 3, "disagree": 0}, "on_each_pair's_order": {"agree": 3, "disagree": 0}, "mean_difference": 0.107, "mean_absolute_difference_as_percent_of_the_mean_size": 5.9, "mean_absolute_difference_in_changes_between_members_as_percent_of_their_mean_size": 16.8}}}]}